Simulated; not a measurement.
{"formula": "RaHf(PO4)2", "space_group": "C2/m", "property": "refractive index and optical absorption", "method": {"name": "r²SCAN by independent particles, moved to HSE06's gap, without excitons, local fields, phonons or spin–orbit coupling", "program": "dft", "known_error": "In our tests on 54 crystals with direct gaps over 1.2 eV, it missed the refractive index measured below the gap by 3% on average, while Abbe numbers were about a quarter too high, and absorption near the edge was often only half the measured."}, "notes": ["The onsets share the error of HSE06's gap. In our tests on 19 crystals other than halides to which it gave over 6 eV, HSE06 missed the measured gap, mostly an edge of absorption, by 0.65 eV on average, and was usually too narrow.", "The remaining notes are on the crystal's structure and ground state.", "Nearly all the compounds of Ra from which the hull is built are copies of like elements' compounds, so a missing competing phase is likelier than usual.", "The gap in r²SCAN is typically 20 to 30% too narrow, by our tests."], "structure": {"cell": {"a": 8.68, "b": 5.319, "c": 8.057, "beta": 93.37}, "sites": [["Ra", "2a", 0, 0, 0], ["Hf", "2c", 0, 0, 0.5], ["P", "4i", 0.3611, 0, 0.7152], ["O", "4i", 0.2229, 0, 0.588], ["O", "4i", 0.317, 0, 0.8941], ["O", "8j", 0.0401, 0.2643, 0.3177]], "relaxed_in": "r²SCAN", "starting_structure": "a guess, made by putting other elements into another crystal's structure, with its cell estimated from like compounds, by learned potentials and a fit to DFT's volumes"}, "values": {"refractive_index_at_long_wavelengths": 1.66, "electronic_permittivity": 2.76, "refractive_index_at_589_nm": 1.68, "refractive_index_at_589_nm_by_polarisation": {"along b": 1.66, "at 31° from a": 1.67, "at 35° from c": 1.7}, "birefringence_at_long_wavelengths": 0.032, "birefringence_at_589_nm": 0.034, "abbe_number": 63, "onset_of_direct_absorption_at_1_per_μm_eV": 6.88, "onset_above_band_gap_eV": 0.15, "onset_of_direct_absorption_at_10_per_μm_eV": 7.35, "direct_absorption_at_589_nm_per_μm": 0, "efficiency_of_an_ideal_solar_cell_0.5_μm_thick_by_direct_absorption_percent": 0.0}, "ground_state": {"method": "r²SCAN", "program": "dft", "energy_above_hull_meV_per_atom": 0, "magnetic_order": "none"}, "notes_on_the_results": {"notes": ["Every transition is moved up by 1.16 eV, which makes the least direct gap 6.80 eV, as in HSE06. The band gap in HSE06 is 6.73 eV, and without phonons nothing is absorbed between the two.", "The transition across r²SCAN's least direct gap, at Γ, is weak: its Kane energy 2|p|²/m is 0.49 eV, as a mean over polarisations. That is summed over the 2 transitions within about 0.03 eV of the lowest. The first transition at that point whose mean Kane energy is 1 eV or more lies 0.65 eV higher.", "Some polarisation reaches 1 per μm at 6.85 eV, and at 7.10 eV all of them do, a spread of 0.26 eV. The first polarisation lies along a and the last at 16° from c, 78° apart.", "Up to 14 eV, the mean ε₂, smoothed by 0.1 eV, has peaks of 2.8 at 7.9 eV, 2.4 at 9.7 eV, 3.3 at 11.8 eV and 3.0 at 13.1 eV."]}, "run_times": {"this_property": ["HSE06 single point with band energies (12 atoms, 30 k-points, bands at 4 k-points): 7 s on 16 vCPUs (AMD EPYC).", "r²SCAN single point with independent-particle optics, 2 runs (12 atoms, 96 k-points): 29 s (1 k-point for the optics, 37 empty bands) and 4.7 min (52 empty bands, k·p interpolation between the k-points) on 4 vCPUs (Intel Xeon).", "Together these used 23 vCPU-minutes."]}}